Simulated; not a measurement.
{"material": "monolayer WSSe (Se side down) on Sn(101)", "family": "contacts to monolayer semiconductors", "design": {"channel": "Se-down-WSSe", "contact": "Sn", "face": "(101)"}, "system": "monolayer WSSe (Se side down) on Sn(101)", "channel": "WSSe (Se side down)", "contact": "Sn", "contact_structure": "white tin", "contact_face": "(101)", "method": "One unstrained sheet on a slab of the contact, relaxed in r²SCAN+rVV10 by our DFT code, with 0.1 eV of Gaussian smearing, from a structure that the learned potential PET-MAD had chosen and relaxed. The free sheet's HSE06 band edges, with spin–orbit shifts from r²SCAN in VASP, are placed by the electrostatic potential at the sheet's innermost atoms. The values are the cells' weighted mean.", "check_against_measurements": {"summary": "Against published spectra of 18 monolayers on clean conductors (such as those of Bruix et al.), hole barriers were 0.20 eV off (root mean square, and 0.64 at worst), and the change from one channel to another 0.13 eV off, while three monolayer transistors' electron barriers (Xing et al. and Liu et al.) were 0.16 to 0.63 eV under the calculated ones. The change from one contact to another is much less sure: in those spectra it was 0.23 eV off, no better than predicting no change (0.20), and in devices, mostly of thicker flakes that were calculated as one sheet, it was 0.34 eV off against 0.42, a gain that rests on one laboratory's series, with only 5 of 14 large calculated changes measured at half their size or more. One more measured contact gave no result, as its relaxation didn't settle. A later comparison, with one spectrum each of MoSSe, WSSe, PtTe₂, phosphorene, arsenene and PbI₂ (such as that of Sakano et al.), was worse: their hole barriers were 0.38 eV off (0.73 for phosphorene), and a change of channel 0.41 eV, against 0.73 for predicting none. Beyond those, only the dichalcogenides of Mo and W, PtSe₂, InSe and GaSe were compared. The other properties, the metallic compounds and most of the other contacts weren't.", "properties": {"electron barrier": {"bar": "missed, with an error of 0.23 eV in a change of contact in spectra, against 0.20 for predicting no change, though it met the bar in devices and, over all the spectra, for a change of channel", "least_change_taken_as_resolved": "0.45 eV"}, "hole barrier": {"bar": "missed, with an error of 0.23 eV in a change of contact in spectra, against 0.20 for predicting no change, though it met the bar in devices and, over all the spectra, for a change of channel", "least_change_taken_as_resolved": "0.45 eV"}}, "failed": {"a barrier's change between two contacts, against spectra": "an error in a change of 0.23 eV, against a bar of 0.40 and 0.20 for predicting no change, though it beat that against devices"}}, "limits": "This is an ideal, clean and static contact to an undoped sheet, unlike a metal that is evaporated straight onto one. The free sheet's edges are moved rigidly, which leaves out the contact's screening of the gap and the mixing of their states. Barriers read from transistors can be far lower. Only pure Fe, Co and Ni have spin, and no charge density wave is looked for, though a contact's free top layer can relax into one. The sheet can shift one thin slab's work function by up to about 0.3 eV.", "notes": ["its edges are moved with the potential at its middle, so once carriers enter a band that lies on one side, the barriers can be off by about 0.3 eV"], "definitions": "The electron barrier is the sheet's conduction edge less the Fermi level, and the hole barrier the Fermi level less its valence edge. The spacing is between the two facing planes of atoms. The work of separation parts the two without letting either relax.", "free_sheet": {"structure": "Janus 2H", "lattice_A": [3.233, 3.233], "ionisation_energy_eV": 5.216, "electron_affinity_eV": 3.286}, "values": {"electron_barrier_eV": 1.105, "hole_barrier_eV": 0.825, "work_function_of_slab_underside_eV": 4.391, "vacuum_level_change_on_adding_sheet_eV": 0.728, "rigid_work_of_separation_J_per_m2": 0.355, "spacing_between_outer_planes_A": 3.22}, "cells": [{"contact_thickness": "8 planes", "contact_strains": [-0.0285, -0.0432], "area_A2": 36.21, "weight": 0.5, "values": {"electron_barrier_eV": 1.055, "hole_barrier_eV": 0.875, "work_function_of_slab_underside_eV": 4.344, "vacuum_level_change_on_adding_sheet_eV": 0.726, "rigid_work_of_separation_J_per_m2": 0.376, "spacing_between_outer_planes_A": 3.154}, "largest_force_eV_per_A": 0.017, "structure_from_learned_potential": {"cell_A": [[0.0, 5.6, 0.0], [-6.466, 0.0, 0.0], [0.0, 0.0, 30.125]], "symbols": ["W", "S", "Se", "W", "S", "Se", "W", "S", "Se", "W", "S", "Se", "Sn", "Sn", "Sn", "Sn", "Sn", "Sn", "Sn", "Sn", "Sn", "Sn", "Sn", "Sn", "Sn", "Sn", "Sn", "Sn"], "positions_A": [[-9.1, 5.075, 21.594], [-9.097, 6.942, 23.124], [-9.093, 6.94, 19.895], [-10.712, 7.878, 21.593], [-10.716, 9.744, 23.125], [-10.718, 9.745, 19.898], [-5.868, 5.077, 21.594], [-5.864, 6.944, 23.124], [-5.858, 6.946, 19.897], [-7.482, 7.876, 21.594], [-7.483, 9.742, 23.124], [-7.484, 9.74, 19.898], [-0.18, 0.004, 16.624], [-3.391, 2.799, 16.621], [-3.839, 0.002, 15.686], [-0.592, 2.802, 15.677], [-1.465, 5.599, 13.797], [-4.698, 2.799, 13.797], [-5.064, 5.599, 12.818], [-1.832, 2.799, 12.818], [-2.93, 5.598, 10.739], [-6.163, 2.798, 10.739], [-0.063, 5.598, 9.822], [-3.296, 2.798, 9.822], [-4.394, 5.596, 7.849], [-1.162, 2.797, 7.849], [-1.528, 5.597, 7.0], [-4.761, 2.797, 7.0]]}, "structure_after_dft": {"cell_A": [[0.0, 5.6, 0.0], [-6.466, 0.0, 0.0], [0.0, 0.0, 30.125]], "symbols": ["W", "S", "Se", "W", "S", "Se", "W", "S", "Se", "W", "S", "Se", "Sn", "Sn", "Sn", "Sn", "Sn", "Sn", "Sn", "Sn", "Sn", "Sn", "Sn", "Sn", "Sn", "Sn", "Sn", "Sn"], "positions_A": [[-9.097, 5.111, 21.456], [-9.092, 6.978, 22.985], [-9.091, 6.979, 19.752], [-10.706, 7.916, 21.454], [-10.714, 9.781, 22.985], [-10.718, 9.784, 19.753], [-5.866, 5.115, 21.455], [-5.857, 6.981, 22.985], [-5.855, 6.983, 19.751], [-7.475, 7.91, 21.456], [-7.48, 9.778, 22.986], [-7.482, 9.777, 19.755], [-0.132, -0.011, 16.593], [-3.374, 2.783, 16.605], [-3.791, -0.011, 15.702], [-0.57, 2.783, 15.706], [-1.465, 5.599, 13.798], [-4.698, 2.799, 13.798], [-5.064, 5.599, 12.931], [-1.832, 2.799, 12.931], [-2.93, 5.598, 10.854], [-6.163, 2.798, 10.854], [-0.063, 5.598, 10.007], [-3.296, 2.798, 10.007], [-4.394, 5.596, 8.051], [-1.162, 2.797, 8.051], [-1.528, 5.597, 7.245], [-4.761, 2.797, 7.245]]}}, {"contact_thickness": "10 planes", "contact_strains": [-0.0285, -0.0432], "area_A2": 36.21, "weight": 0.5, "values": {"electron_barrier_eV": 1.155, "hole_barrier_eV": 0.775, "work_function_of_slab_underside_eV": 4.438, "vacuum_level_change_on_adding_sheet_eV": 0.73, "rigid_work_of_separation_J_per_m2": 0.334, "spacing_between_outer_planes_A": 3.286}, "largest_force_eV_per_A": 0.007, "structure_from_learned_potential": {"cell_A": [[0.0, 5.6, 0.0], [-6.466, 0.0, 0.0], [0.0, 0.0, 33.033]], "symbols": ["W", "S", "Se", "W", "S", "Se", "W", "S", "Se", "W", "S", "Se", "Sn", "Sn", "Sn", "Sn", "Sn", "Sn", "Sn", "Sn", "Sn", "Sn", "Sn", "Sn", "Sn", "Sn", "Sn", "Sn", "Sn", "Sn", "Sn", "Sn"], "positions_A": [[-2.648, -0.532, 24.501], [-2.646, 1.335, 26.032], [-2.642, 1.333, 22.803], [-4.26, 2.271, 24.501], [-4.265, 4.137, 26.032], [-4.266, 4.138, 22.805], [0.584, -0.53, 24.502], [0.588, 1.337, 26.032], [0.593, 1.339, 22.805], [-1.03, 2.268, 24.502], [-1.032, 4.135, 26.032], [-1.032, 4.133, 22.805], [-0.182, 0.003, 19.537], [-3.385, 2.797, 19.533], [-3.83, -0.0, 18.605], [-0.578, 2.8, 18.597], [-1.465, 5.599, 16.708], [-4.698, 2.799, 16.708], [-5.064, 5.599, 15.722], [-1.832, 2.799, 15.722], [-2.93, 5.598, 13.69], [-6.163, 2.798, 13.69], [-0.063, 5.598, 12.811], [-3.296, 2.798, 12.811], [-4.394, 5.596, 10.749], [-1.162, 2.797, 10.749], [-1.528, 5.597, 9.84], [-4.761, 2.797, 9.84], [-5.859, 5.595, 7.851], [-2.626, 2.796, 7.851], [-2.993, 5.596, 7.0], [-6.226, 2.796, 7.0]]}, "structure_after_dft": {"cell_A": [[0.0, 5.6, 0.0], [-6.466, 0.0, 0.0], [0.0, 0.0, 33.033]], "symbols": ["W", "S", "Se", "W", "S", "Se", "W", "S", "Se", "W", "S", "Se", "Sn", "Sn", "Sn", "Sn", "Sn", "Sn", "Sn", "Sn", "Sn", "Sn", "Sn", "Sn", "Sn", "Sn", "Sn", "Sn", "Sn", "Sn", "Sn", "Sn"], "positions_A": [[-2.648, -0.517, 24.472], [-2.645, 1.35, 26.001], [-2.643, 1.349, 22.77], [-4.26, 2.287, 24.47], [-4.265, 4.152, 26.001], [-4.267, 4.156, 22.77], [0.584, -0.514, 24.471], [0.59, 1.352, 26.001], [0.592, 1.354, 22.769], [-1.028, 2.282, 24.472], [-1.031, 4.15, 26.002], [-1.033, 4.147, 22.772], [-0.205, -0.003, 19.483], [-3.438, 2.788, 19.487], [-3.832, -0.01, 18.559], [-0.602, 2.793, 18.559], [-1.465, 5.599, 16.662], [-4.698, 2.799, 16.662], [-5.064, 5.599, 15.721], [-1.832, 2.799, 15.721], [-2.93, 5.598, 13.684], [-6.163, 2.798, 13.684], [-0.063, 5.598, 12.858], [-3.296, 2.798, 12.858], [-4.394, 5.596, 10.796], [-1.162, 2.797, 10.796], [-1.528, 5.597, 9.918], [-4.761, 2.797, 9.918], [-5.859, 5.595, 7.936], [-2.626, 2.796, 7.936], [-2.993, 5.596, 7.09], [-6.226, 2.796, 7.09]]}}], "notes_on_the_results": {"notes": ["the sheet is polar, so its ionisation energy and affinity are those of the side that faces the contact; on the free sheet's far side the vacuum level differs from that side's by +0.71 eV, in r²SCAN"]}, "run_times": ["starting structure from the learned potential PET-MAD, 2 runs (28 to 32 atoms): 26 to 28 s each on 16 vCPUs (AMD EPYC).", "r²SCAN+rVV10 relaxation in our DFT code, 2 runs (28 to 32 atoms): 101 to 131 s each on 16 vCPUs (AMD EPYC).", "r²SCAN+rVV10 single point in our DFT code, 2 runs (28 to 32 atoms): 54 to 231 s each on 16 vCPUs (AMD EPYC, Intel Xeon).", "r²SCAN+rVV10 single points on the whole and its two parts in our DFT code, 2 runs (28 to 32 atoms): 114 to 167 s each on 16 vCPUs (Intel Xeon)."]}